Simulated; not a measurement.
{"formula": "Ca3Al2N4", "space_group": "Pnna", "property": "electric field gradients and quadrupole couplings", "method": {"name": "r²SCAN", "program": "dft", "known_error": "In our tests on 74 crystals, 83 quadrupole couplings of various elements lay typically 10% from the measured ones, and within 25% four times in five, though small ones can be far off."}, "notes": ["The gradients are for atoms at rest. Vzz is the tensor's principal value of largest size. A coupling is the size of eQVzz/h, for the isotope's tabulated quadrupole moment Q (Stone, IAEA, INDC(NDS)-0833, 2021). A site's number counts its element's sites in the structure's order.", "The remaining notes are on the crystal's structure and ground state.", "The gap in r²SCAN is typically 20 to 30% too narrow, by our tests."], "caution": "Some of these results are doubtful; see the notes after them.", "structure": {"cell": {"a": 5.637, "b": 9.724, "c": 9.019}, "sites": [["Ca", "4c", 0.25, 0, 0.0969], ["Ca", "8e", 0.1173, 0.1548, 0.4148], ["Al", "4c", 0.25, 0, 0.7703], ["Al", "4d", 0.6661, 0.25, 0.25], ["N", "8e", 0.0086, 0.0963, 0.6663], ["N", "8e", 0.1194, 0.6466, 0.6231]], "relaxed_in": "r²SCAN", "starting_structure": "a calculated one from the Open Quantum Materials Database"}, "values": {"sites": {"Ca1": {"Vzz_1e21_V_per_m2": 2.73, "asymmetry": 0.47, "isotope": "43Ca", "quadrupole_coupling_size_MHz": 2.7, "highest_NQR_line_MHz": 0.564}, "Ca2": {"Vzz_1e21_V_per_m2": 4.27, "asymmetry": 1.0, "isotope": "43Ca", "quadrupole_coupling_size_MHz": 4.22, "highest_NQR_line_MHz": 0.806}, "Al1": {"Vzz_1e21_V_per_m2": -1.59, "asymmetry": 0.7, "Vzz_axis": "at 38° to its shortest bond (to N)", "isotope": "27Al", "quadrupole_coupling_size_MHz": 5.65, "highest_NQR_line_MHz": 1.57}, "Al2": {"Vzz_1e21_V_per_m2": -2.26, "asymmetry": 0.43, "Vzz_axis": "at 31° to its shortest bond (to N)", "isotope": "27Al", "quadrupole_coupling_size_MHz": 8.02, "highest_NQR_line_MHz": 2.33}, "N1": {"Vzz_1e21_V_per_m2": -1.47, "asymmetry": 0.77, "isotope": "14N", "quadrupole_coupling_size_MHz": 0.724, "highest_NQR_line_MHz": 0.682}, "N2": {"Vzz_1e21_V_per_m2": 1.45, "asymmetry": 0.91, "isotope": "14N", "quadrupole_coupling_size_MHz": 0.718, "highest_NQR_line_MHz": 0.702}}}, "ground_state": {"method": "r²SCAN", "program": "dft", "energy_above_hull_meV_per_atom": 9, "magnetic_order": "none"}, "notes_on_the_results": {"notes": ["By Löwdin's projections, Al1's p orbital along the axis of Vzz holds 0.49 electrons, and the two across it 0.54 each on average; Al2's p orbital along the axis of Vzz holds 0.50 electrons, and the two across it 0.52 each on average. These counts move charge from anions to cations, so they compare only between sites with like neighbours, and to about 0.03 electron. In our tests an imbalance of under 0.2 electron followed the gradient poorly.", "Where the asymmetry is near 1, Vzz's sign and axis say little.", "The remaining notes are on the crystal's structure and ground state.", "The crystal lies 9 meV per atom above another structure of this formula, a measured one (COD 4321678) in space group P2_12_12_1."]}, "run_times": {"this_property": ["r²SCAN single point with electric field gradients (36 atoms, 90 k-points): 12 s on 16 vCPUs (Intel Xeon).", "r²SCAN single point (36 atoms, 90 k-points): 25 s on 16 vCPUs (Intel Xeon).", "Together these used 9.9 vCPU-minutes."]}}